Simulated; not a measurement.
{"title": "On amorphous AlOF, one Al atom takes 2 acac in exchange for the surface's halide", "sort": "ligand exchange", "process": "A model of a step in thermal atomic layer etching. Materials and reagents are varied systematically, so this pair needn't be a known or workable etch.", "surface": "amorphous AlOF. The reacting atom is one of the top Al atoms, chosen for its bonds to F. As prepared it has 4 F and 2 O as neighbours, of which 1 F is terminal. But the starting surface here is a rebuilt form that a search found, 0.21 eV below the prepared one in r²SCAN+rVV10, in which the Al atom has 4 F and 2 O as neighbours. An O and an F have also traded sites about 5 Å from that atom, which gives 0.05 eV of that gain.", "notation": "Each energy is that of its equation's right side less the left, so it's negative where energy is released. What isn't in square brackets is a gas. acac is acetylacetonate.", "series": [{"series": "On fluorides and fluorinated surfaces, a metal atom takes 2 acac in exchange for the surface's halide", "what_changes": "the surface", "here": "amorphous AlOF"}, {"series": "On amorphous AlOF, one Al atom takes 2 of an anionic ligand in exchange for the surface's halide", "what_changes": "the ligand", "here": "acac"}, {"series": "On amorphous AlOF, one Al atom takes one acac after another", "what_changes": "their number", "here": 2}], "method": {"slab": "The slab is the lowest of 16 melts that were quenched within about 25 ps by the learned potential PET-MAD with D3(BJ). Both its sides were relaxed in r²SCAN+rVV10 before its lowest atoms were held. For this record DFT relaxed all but the 50 held atoms of the slab's 108 (Al₃₆O₃₆F₃₆), in a periodic cell of 11.80 by 11.80 Å at 90° (1.39 nm²) that is 30 Å high.", "dft": "Plane-wave PAW DFT in our DFT code, with a cutoff of 570 eV (around which the plane waves fade out), the Γ point alone, Gaussian smearing of 0.02 eV and a dipole correction. Each gas is one molecule in a box, at the same cutoff. Structures were converged on r²SCAN+rVV10's own forces, to 0.03 eV/Å unless a doubt says otherwise, by our optimiser, in which a learned potential only chooses the next point. Each energy is then a single point with a search for lower electronic states, magnetic ones included. The values in HSE06-D3(BJ), rev-vdW-DF2, RPBE and ωB97M-V are such single points on r²SCAN+rVV10's structures, and not those methods' own minima or saddles. RPBE has no dispersion term, so can put a state that dispersion binds, as it does a large adsorbed molecule, far too high.", "search": "Each changed surface was searched with the potential PET-MAD-S 1.6, learned from r²SCAN without spin, with D3(BJ) added, in 432 to 672 relaxations from random starts, short hot dynamics, ligands placed anew and hops of anions. Only forms in which every ligand is whole and bonded to the reacting atom, and no other metal atom has moved by over 1.6 Å, were counted. Those counts include a deeper search, from new starts and with more moves of anions, for the starting surface, the surface with 1 acac on its Al atom and 1 F fewer, the surface with 2 acac on its Al atom and 2 F fewer and the surface without its Al atom and 3 F. The prepared surface stays the start unless DFT puts another form over 0.1 eV lower. A further search began from a form of the state before that DFT had relaxed. The vacancy was also searched without the limit on moves. More starts were then made from these states' forms and their relatives' (with other ligands, or more or fewer, on this slab or a like one), and most were first relaxed and ranked with a second learned potential. Such a start led DFT to the given form of [the starting surface], [the surface with 2 acac on its Al atom and 2 F fewer], [the surface without its Al atom and 3 F] and [the surface without its Al atom and 3 F, with its other metal atoms free to change sites]. This record's counts and times leave out that ranking, and the starts that weren't kept. Molecules' shapes and spins were searched with the learned potential OrbMol-v2. DFT relaxed the lowest one or few of each, and its own lowest is given. A lower form may exist."}, "known_errors": ["This sort missed our check against the temperatures at which chlorosilanes and TiCl₄ begin to etch fluoride powders, which tests only an order. Over 17 cases, the energy of an atom's whole removal from one flat face in r²SCAN+rVV10 put 28 of 38 like pairs (74%) in the measured order, where the mark was 75% and chance gives 50%. Those cases rest on seven slabs, and no other ligand or sort of surface was tested.", "A search with twice the effort and another seed led DFT to a form of one of the changed surfaces over 0.1 eV lower in 11 of 46 repeated cases (by up to 1.33 eV). Those repeats were made without any deeper search. On halides, slabs with 1.5 to 2.1 times the atoms changed 12 cases' energies by 0.076 eV on average (2.1% of their mean size), and by at most 0.22. VASP, on the same structures and where it found the same total moments, changed 26 cases' energies by 0.035 eV on average (1.3% of their mean size), and by at most 0.18. A finer k-mesh changed 24 cases' energies by 0.007 eV on average (0.2% of their mean size), and by at most 0.08.", "With two or more ligands on the atom, one search alone can miss a far lower form. ", "Molecules and crystals passed our check of the changes between like cases, against measured or tabulated enthalpies, which include the vibrations that these energies lack. r²SCAN+rVV10's mean errors, with their shares of the enthalpies' mean size, were 0.17 eV (5%) for 19 sublimations of halides, 0.10 eV (9%) for 13 gaseous dimers and adducts, 0.31 eV (33%) for 9 gas reactions that each exchange two to four F for Cl (half of it from InF₃ alone) and 0.33 eV (35%) for 4 reactions that form gaseous acetylacetonates. In the first two groups its values mostly lie above the enthalpies. On r²SCAN+rVV10's structures the four shares were 4, 8, 50 and 52% in HSE06-D3(BJ); 11, 10, 39 and 46% in rev-vdW-DF2; 43, 42, 41 and 53% in RPBE; 4, 5, 35 and 24% in ωB97M-V.", "Energies are electronic ones, extrapolated to no smearing, with no zero-point, thermal or entropy terms and no spin–orbit coupling. They hold for this slab and coverage, and the slab's size wasn't varied for this case.", "These are differences between minima. No barrier was calculated, nor any decomposition of the ligands, and each gas is the one written molecule, though some would condense or form larger ones."], "doubts": ["An amorphous surface has many unlike sites, and this is one site of one small model."], "values": [{"quantity": "energy to take up the last ligand from its acid", "definition": "[the surface with 1 acac on its Al atom and 1 F fewer] + Hacac → [the surface with 2 acac on its Al atom and 2 F fewer] + HF", "eV": {"r²SCAN+rVV10": 0.44, "HSE06-D3(BJ)": 0.37, "ωB97M-V": 0.28}}, {"quantity": "energy for the atom to leave with its ligands", "definition": "[the surface with 2 acac on its Al atom and 2 F fewer] → [the surface without its Al atom and 3 F] + AlF(acac)₂", "eV": {"r²SCAN+rVV10": 4.96, "HSE06-D3(BJ)": 4.8, "rev-vdW-DF2": 3.77, "RPBE": 0.1, "ωB97M-V": 4.95}, "agreement": "The 4 methods with dispersion agree on the sign, and span 1.19 eV, or 24% of r²SCAN+rVV10's value. RPBE, without dispersion, has the same sign as r²SCAN+rVV10."}, {"quantity": "energy for the atom to leave as its plain halide", "definition": "[the starting surface] → [the surface without its Al atom and 3 F] + AlF₃", "eV": {"r²SCAN+rVV10": 5.57, "HSE06-D3(BJ)": 5.24, "rev-vdW-DF2": 4.59, "RPBE": 2.79, "ωB97M-V": 5.41}, "agreement": "The 4 methods with dispersion agree on the sign, and span 0.98 eV, or 18% of r²SCAN+rVV10's value. RPBE, without dispersion, has the same sign as r²SCAN+rVV10."}, {"quantity": "energy of the whole removal from this site", "definition": "[the starting surface] + 2 Hacac → [the surface without its Al atom and 3 F] + AlF(acac)₂ + 2 HF", "eV": {"r²SCAN+rVV10": 4.46, "HSE06-D3(BJ)": 4.14, "rev-vdW-DF2": 3.72, "RPBE": 2.28, "ωB97M-V": 4.23}, "agreement": "The 4 methods with dispersion agree on the sign, and span 0.74 eV, or 17% of r²SCAN+rVV10's value. RPBE, without dispersion, has the same sign as r²SCAN+rVV10."}, {"quantity": "energy of the vacancy's healing", "definition": "[the surface without its Al atom and 3 F] → [the surface without its Al atom and 3 F, with its other metal atoms free to change sites]", "eV": {"HSE06-D3(BJ)": -0.72, "rev-vdW-DF2": -0.57, "RPBE": -0.14, "ωB97M-V": -0.73}}, {"quantity": "energy to take up the last ligand from another reagent", "definition": "[the surface with 1 acac on its Al atom and 1 F fewer] + Sn(acac)₂ → [the surface with 2 acac on its Al atom and 2 F fewer] + SnF(acac)", "eV": {"r²SCAN+rVV10": 0.21, "HSE06-D3(BJ)": 0.14, "rev-vdW-DF2": 0.5, "ωB97M-V": 0.13}}, {"quantity": "energy of the whole removal from this site by that reagent", "definition": "[the starting surface] + 2 Sn(acac)₂ → [the surface without its Al atom and 3 F] + AlF(acac)₂ + 2 SnF(acac)", "eV": {"r²SCAN+rVV10": 4.0, "HSE06-D3(BJ)": 3.68, "rev-vdW-DF2": 3.2, "RPBE": 1.15, "ωB97M-V": 3.94}, "agreement": "The 4 methods with dispersion agree on the sign, and span 0.80 eV, or 20% of r²SCAN+rVV10's value. RPBE, without dispersion, has the same sign as r²SCAN+rVV10."}], "notes": ["With 1 acac, 1 of the surface's own O has changed site. That state's energy includes this, on which the methods can differ much.", "In the search for the surface with 2 acac on its Al atom and 2 F fewer, DFT met a form 0.46 eV lower in which a ligand was no longer bonded to the reacting atom. That form was passed over, so the state may be metastable.", "With 2 acac, 1 of the surface's own O has changed site. That state's energy includes this, on which the methods can differ much.", "With 2 acac, a ligand is mainly bonded to a neighbouring Al atom.", "Around the vacancy, 1 of the surface's own O has changed site. That state's energy includes this, on which the methods can differ much.", "The energies of leaving and removal are to the vacancy at the atom's own site. Adding the energy of healing gives them once its neighbours have moved."], "states": {"about": "All of these are r²SCAN+rVV10's, unless a key names another method. An atom's number is its place in the cell, and a bonded neighbour is any atom within about 1.3 times the sum of the covalent radii. A slab's gap and edges are those of the whole thin slab at its k-points, surface states and underside included, so they aren't the material's own. Where a molecule has no bound empty level, its LUMO is a state of its box. The dipole is the whole cell's, and is positive where its positive end is on top. Numbers differ from state to state. Positions are those of the reacting atom, its ligands and their bonded neighbours, or of the atoms around a vacancy, with the vacuum along +z.", "each": [{"state": "the starting surface", "formula": "Al₃₆O₃₆F₃₆", "other_starts_relaxed_by_dft_lie_higher_by_eV": [0.05, 0.17, 0.21], "bonded_neighbours_Å": {"Al1": "F51 1.67, F59 1.93, F38 1.97, F57 2.10, O92 1.83, O83 1.92"}, "bonds_that_tie_it_to_the_surface_Å": {"Al1": [1.83, 1.92, 1.93, 1.97, 2.1]}, "bader_charges_e": {"Al1": 2.63}, "gap_eV": {"r²SCAN+rVV10": 4.72, "HSE06-D3(BJ)": 5.81}, "band_edges_from_the_vacuum_eV": {"r²SCAN+rVV10": {"highest_filled": -8.17, "lowest_empty": -3.46}, "HSE06-D3(BJ)": {"highest_filled": -9.03, "lowest_empty": -3.23}}, "dipole_e_Å": -0.18, "positions_Å": "Al1 8.30 4.44 13.32; F38 10.25 4.76 13.24; F51 8.59 3.05 14.20; F57 8.59 6.01 14.68; F59 6.50 4.71 13.95; O83 7.48 3.70 11.75; O92 8.21 5.95 12.31"}, {"state": "the surface with 1 acac on its Al atom and 1 F fewer", "formula": "Al₃₆C₅H₇O₃₈F₃₅", "other_starts_relaxed_by_dft_lie_higher_by_eV": [0.0, 0.32, 0.47, 0.58], "bonded_neighbours_Å": {"Al1": "O91 1.80, O108 1.80, O82 1.88, O114 2.02, F58 1.93, F56 1.95"}, "bonds_that_tie_it_to_the_surface_Å": {"Al1": [1.8, 1.88, 1.93, 1.95]}, "ligands'_bonds_to_metal_atoms_Å": ["acac: O108–Al1 1.80, O114–Al1 2.02, O114–Al3 1.91"], "rise_from_its_starting_place_Å": -0.03, "bader_charges_e": {"Al1": 2.62, "O108": -1.35, "O114": -1.42, "sum over the ligands": -0.84}, "gap_eV": {"r²SCAN+rVV10": 3.28, "HSE06-D3(BJ)": 4.45}, "dipole_e_Å": 0.65}, {"state": "the surface with 2 acac on its Al atom and 2 F fewer", "formula": "Al₃₆C₁₀H₁₄O₄₀F₃₄", "other_starts_relaxed_by_dft_lie_higher_by_eV": [0.05, 0.25, 0.28, 0.74, 0.75, 0.8], "bonded_neighbours_Å": {"Al1": "F38 1.76, F57 1.93, O113 1.78, O90 1.82, O81 1.83, O127 2.39"}, "bonds_that_tie_it_to_the_surface_Å": {"Al1": [1.76, 1.82, 1.83, 1.93]}, "ligands'_bonds_to_metal_atoms_Å": ["acac: O107–Al29 1.85, O113–Al1 1.78", "acac: O121–Al31 1.85, O127–Al1 2.39, O127–Al3 1.81"], "rise_from_its_starting_place_Å": -0.12, "bader_charges_e": {"Al1": 2.62, "O107": -1.35, "O113": -1.38, "O121": -1.35, "O127": -1.42, "sum over the ligands": -1.71}, "gap_eV": {"r²SCAN+rVV10": 3.3, "HSE06-D3(BJ)": 4.33}, "band_edges_from_the_vacuum_eV": {"r²SCAN+rVV10": {"highest_filled": -6.33, "lowest_empty": -3.02}, "HSE06-D3(BJ)": {"highest_filled": -6.99, "lowest_empty": -2.66}}, "dipole_e_Å": 1.25, "positions_Å": "Al1 8.26 4.39 13.20; Al3 8.07 7.34 13.61; Al29 10.59 0.36 13.10; Al31 11.57 5.17 12.45; F38 9.92 4.30 12.65; F57 6.51 4.75 13.92; O81 7.42 3.69 11.73; O90 8.14 5.99 12.35; O107 10.45 1.21 14.74; C108 9.82 0.93 15.80; C109 10.28 -0.25 16.60; C110 8.69 1.64 16.24; C111 8.04 2.66 15.57; C112 6.74 3.15 16.13; O113 8.51 3.17 14.48; H114 11.34 -0.44 16.44; H115 10.06 -0.14 17.66; H116 9.71 -1.12 16.25; H117 8.24 1.30 17.16; H118 6.76 4.23 16.27; H119 5.94 2.95 15.42; H120 6.52 2.66 17.07; O121 11.25 5.51 14.24; C122 11.37 5.28 15.48; C123 12.57 4.58 16.01; C124 10.36 5.67 16.39; C125 9.13 6.15 16.02; C126 8.17 6.70 17.01; O127 8.75 6.12 14.76; H128 12.55 4.54 17.10; H129 13.48 5.11 15.69; H130 12.60 3.57 15.61; H131 10.58 5.59 17.45; H132 8.45 6.43 18.03; H133 7.15 6.39 16.80; H134 8.16 7.79 16.93"}, {"state": "Hacac", "formula": "C₅H₈O₂", "bonded_neighbours_Å": {"H1": "O8 1.03"}, "bader_charges_e": {"H1": 0.65, "O8": -1.2}}, {"state": "HF", "formula": "HF", "bonded_neighbours_Å": {"H1": "F2 0.92"}, "bader_charges_e": {"H1": 0.72, "F2": -0.72}}, {"state": "the surface without its Al atom and 3 F", "formula": "Al₃₅O₃₆F₃₃", "other_starts_relaxed_by_dft_lie_higher_by_eV": [0.07, 0.2, 0.29, 0.48], "bonded_neighbours_Å": {"F53": "Al2 1.87, Al7 2.02, Al22 2.11", "F55": "Al20 1.65", "O79": "Al6 1.68, Al22 1.73", "F37": "Al30 1.81, Al2 2.04", "Al22": "O79 1.73, O78 1.76, O81 1.82, O70 1.88, F53 2.11", "Al2": "O77 1.79, O100 1.83, O98 1.85, F53 1.87, F37 2.04", "Al30": "O94 1.76, O83 1.76, F37 1.81, F41 1.97, F54 2.11", "Al7": "O77 1.74, O97 1.76, O70 1.77, O83 1.82, F53 2.02"}, "gap_eV": {"r²SCAN+rVV10": 4.29, "HSE06-D3(BJ)": 5.41}, "dipole_e_Å": -0.19, "positions_Å": "Al2 20.20 7.27 13.61; Al7 21.09 7.03 10.95; Al22 18.78 5.18 10.91; Al30 23.31 5.81 12.74; F37 21.96 6.26 13.87; F53 20.14 5.91 12.34; F55 18.23 4.63 14.16; O79 19.24 3.65 11.57"}, {"state": "AlF(acac)₂", "formula": "AlC₁₀H₁₄O₄F", "bonded_neighbours_Å": {"Al1": "F2 1.67, O23 1.83, O9 1.83, O17 1.88, O3 1.88"}, "bader_charges_e": {"Al1": 2.61, "F2": -0.88, "O3": -1.32, "O9": -1.35, "O17": -1.32, "O23": -1.35}, "homo_lumo_gap_eV": {"r²SCAN+rVV10": 3.81, "HSE06-D3(BJ)": 4.65}, "positions_Å": "Al1 11.21 10.45 8.78; F2 11.74 11.14 7.36; O3 9.68 9.68 7.99; C4 8.47 10.03 8.08; C5 7.51 9.33 7.17; C6 8.01 11.00 8.98; C7 8.88 11.64 9.86; C8 8.38 12.64 10.85; O9 10.15 11.43 9.89; H10 7.80 9.52 6.14; H11 7.59 8.25 7.33; H12 6.48 9.64 7.32; H13 6.96 11.24 9.02; H14 7.30 12.78 10.79; H15 8.65 12.31 11.86; H16 8.88 13.59 10.69; O17 12.66 11.11 9.79; C18 13.66 10.50 10.25; C19 14.74 11.35 10.85; C20 13.79 9.10 10.23; C21 12.79 8.29 9.71; C22 12.91 6.80 9.73; O23 11.71 8.74 9.18; H24 15.56 10.76 11.25; H25 14.31 11.97 11.64; H26 15.12 12.03 10.08; H27 14.67 8.64 10.65; H28 12.85 6.42 8.71; H29 12.06 6.38 10.28; H30 13.84 6.47 10.19"}, {"state": "AlF₃", "formula": "AlF₃", "bonded_neighbours_Å": {"Al1": "F4 1.63, F3 1.63, F2 1.63"}, "bader_charges_e": {"Al1": 2.6, "F4": -0.87}}, {"state": "the surface without its Al atom and 3 F, with its other metal atoms free to change sites", "formula": "Al₃₅O₃₆F₃₃", "other_starts_relaxed_by_dft_lie_higher_by_eV": [0.17, 0.2, 0.35, 0.63, 0.95, 1.04], "bonded_neighbours_Å": {"Al34": "F50 1.65, O79 1.75, O88 1.78, O98 1.83", "F50": "Al34 1.65", "O88": "Al34 1.78, Al7 1.92, Al2 2.00, Al22 2.03", "O79": "Al34 1.75, Al6 1.76, Al22 1.91", "Al2": "O77 1.76, O98 1.86, O88 2.00, F54 1.80, F37 1.88", "F37": "Al30 1.85, Al2 1.88", "Al20": "F40 1.66, O81 1.78, O86 1.79, O98 1.84", "Al30": "O83 1.74, O94 1.74, F37 1.85, F41 1.93, F55 2.10"}, "gap_eV": {"r²SCAN+rVV10": 4.68, "HSE06-D3(BJ)": 5.76}, "dipole_e_Å": -0.18}, {"state": "Sn(acac)₂", "formula": "SnC₁₀H₁₄O₄", "bonded_neighbours_Å": {"Sn1": "O8 2.15, O22 2.15, O2 2.26, O16 2.26"}, "bader_charges_e": {"Sn1": 1.45, "O22": -1.25}}, {"state": "SnF(acac)", "formula": "SnC₅H₇O₂F", "bonded_neighbours_Å": {"Sn1": "F2 1.96, O9 2.13, O3 2.13"}, "bader_charges_e": {"Sn1": 1.44, "O9": -1.25}}]}, "run_times": ["r²SCAN+rVV10 relaxation in our DFT code, with the learned potential PET-MAD choosing the steps, 32 runs (104 to 134 atoms): 40 to 246 s each on 16 vCPUs (AMD EPYC, AMD EPYC 9755, Intel Xeon, Intel Xeon 6975P-C).", "r²SCAN+rVV10 single point in our DFT code, with a search for lower electronic states, 32 runs (104 to 134 atoms): 45 to 262 s each on 16 vCPUs (AMD EPYC, AMD EPYC 9755, Intel Xeon, Intel Xeon 6975P-C).", "search for low forms with the learned potential PET-MAD and D3(BJ), 12 runs (104 to 134 atoms): 757 to 4,232 s each on 16 vCPUs (AMD EPYC, Intel Xeon).", "search for low forms with the learned potential PET-MAD and D3(BJ) (108 atoms): 3,454 s on 32 vCPUs (AMD EPYC).", "rev-vdW-DF2 single point in our DFT code, with a search for lower electronic states, 5 runs (104 to 134 atoms): 74 to 111 s each on 16 vCPUs (AMD EPYC 9755, Intel Xeon).", "RPBE single point in our DFT code, with a search for lower electronic states, 5 runs (104 to 134 atoms): 34 to 54 s each on 16 vCPUs (AMD EPYC, AMD EPYC 9755).", "HSE06-D3(BJ) single point in our DFT code, with a search for lower electronic states, 4 runs (104 to 134 atoms): 12 to 19 s each on one H100.", "ωB97M-V single point in our DFT code, with a search for lower electronic states, 4 runs (104 to 134 atoms): 28 to 45 s each on one H100.", "HSE06-D3(BJ) single point in our DFT code, with a search for lower electronic states (121 atoms): 476 s on 16 vCPUs (Intel Xeon).", "ωB97M-V single point in our DFT code, with a search for lower electronic states (121 atoms): 1,007 s on 16 vCPUs (Intel Xeon).", "search for a molecule's low forms with the learned potential OrbMol-v2, 6 runs (2 to 30 atoms): 16 to 932 s each on 8 vCPUs (AMD EPYC).", "r²SCAN+rVV10 relaxation of a molecule in our DFT code, with the learned potential OrbMol-v2 choosing the steps, 6 runs (2 to 30 atoms): 12 to 823 s each on 16 vCPUs (AMD EPYC).", "r²SCAN+rVV10 single point of a molecule in our DFT code, with a search for lower electronic states, 4 runs (2 to 16 atoms): 29 to 53 s each on 8 vCPUs (AMD EPYC).", "rev-vdW-DF2 single point of a molecule in our DFT code, with a search for lower electronic states, 4 runs (2 to 16 atoms): 18 to 34 s each on 8 vCPUs (AMD EPYC).", "RPBE single point of a molecule in our DFT code, with a search for lower electronic states, 4 runs (2 to 16 atoms): 9 to 20 s each on 8 vCPUs (AMD EPYC).", "HSE06-D3(BJ) single point of a molecule in our DFT code, with a search for lower electronic states, 4 runs (15 to 30 atoms): 13 to 19 s each on one H200.", "ωB97M-V single point of a molecule in our DFT code, with a search for lower electronic states, 4 runs (15 to 30 atoms): 21 to 32 s each on one H200.", "HSE06-D3(BJ) single point of a molecule in our DFT code, with a search for lower electronic states, 2 runs (2 to 4 atoms): 19 to 20 s each on 8 vCPUs (AMD EPYC).", "ωB97M-V single point of a molecule in our DFT code, with a search for lower electronic states, 2 runs (2 to 4 atoms): 63 to 66 s each on 8 vCPUs (AMD EPYC).", "r²SCAN+rVV10 single point of a molecule in our DFT code, with a search for lower electronic states, 2 runs (29 to 30 atoms): 47 to 77 s each on 16 vCPUs (AMD EPYC).", "rev-vdW-DF2 single point of a molecule in our DFT code, with a search for lower electronic states, 2 runs (29 to 30 atoms): 32 to 62 s each on 16 vCPUs (AMD EPYC).", "RPBE single point of a molecule in our DFT code, with a search for lower electronic states, 2 runs (29 to 30 atoms): 17 to 27 s each on 16 vCPUs (AMD EPYC)."]}